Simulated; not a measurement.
{"material": "P6₃/mmc PtSb(10-10) on P6₃/mmc PdTe(10-10)", "family": "joints between two conductors", "design": {"substrate": "PdTe", "film": "PtSb", "fit": 1}, "method": "One abrupt interface between two stoichiometric slabs in vacuum, at 0 K, with the film strained to the substrate. Indices are on the axes of each space group's standard setting. Each crystal was relaxed beforehand in r²SCAN+rVV10 in VASP. The learned potential PET-MAD ranked its faces and endings, and with D3 chose the arrangement, and but for magnetic metals and some other magnets set the film's thinning and inner displacements and each slab's far face, which DFT holds as they are. r²SCAN+rVV10 in our DFT code (PAW, 480 eV, dipole correction) relaxed up to 6 Å on each side of the interface, and the same atoms of each slab alone, for up to three pairs of endings. The values are those of the pair with the highest work of separation less the cost of its two cuts, which is the potential's less what the bare slabs gain in DFT.", "check_against_measurements": {"summary": "The works were compared with published values for 30 pairs. The 6 pairs of solid elements, whose values rest on estimated surface energies, were 0.27 J/m² off (root mean square), but the 24 of a metal on a carbide, nitride or boride, mostly measured as liquid drops and then raised by 28% (the median by which the solid metals' calculated surface energies exceed their liquids' measured surface tensions), were 1.3 J/m² too high on average, and their differences hardly beat predicting none (1.15 against 1.26 J/m²). The work functions of 41 faces, nearly all of elements, were 0.31 eV off, and 0.11 eV too low on average. Works between other compounds, and the distance, are unchecked. About a fifth of the library was added after this comparison: most of its magnets, ordered alloys and semimetals, every crystal of over 24 atoms, and those with Pr, Nd or a noble gas.", "properties": {"work of separation": {"bar": "missed, with an error in a change of 1.18 J/m², against a bar of 0.45 and 1.44 for predicting no change", "least_change_taken_as_resolved": "1.45 J/m²"}, "contact potential": {"bar": "missed, with an error in a change of 0.41 eV, against a bar of 0.30 and 0.82 for predicting no change", "least_change_taken_as_resolved": "0.45 eV"}}}, "warnings": ["Nothing tests how far the two crystals would react in time, or whether this interface could be grown. Other faces, endings or oxygen contents can give very different values."], "substrate": {"formula": "PdTe", "space_group": "P6_3/mmc", "lattice_lengths_A": [4.17, 4.17, 5.708], "face": "(10-10)", "cells_in_the_ending": 1, "outer_planes_before_relaxing": "Te, Pd₂ at 1.2 Å, Te at 2.4 Å", "on_the_relaxed_bare_face": "each element's outermost atom lies at a depth of 0.0 Å for Te and 1.2 Å for Pd", "bare_work_function_eV": 4.96}, "film": {"formula": "PtSb", "space_group": "P6_3/mmc", "lattice_lengths_A": [4.16, 4.16, 5.52], "face": "(10-10)", "cells_in_the_ending": 1, "outer_planes_before_relaxing": "Sb, Pt₂ at 1.2 Å, Sb at 2.4 Å", "on_the_relaxed_bare_face": "each element's outermost atom lies at a depth of 0.0 Å for Sb and 1.2 Å for Pt", "note": "The lattice lengths are the unstrained crystal's, and the bare levels the strained film's.", "bare_work_function_eV": 4.7}, "fit": "1 cell of PtSb(10-10) on 1 of PdTe(10-10), with [1-210] along [1-210], in 23.8 Å² and 32 atoms; the film is strained by +3.4% and +0.2% in the plane and −1.8% along its normal", "values": {"work_of_separation_J_per_m2": 1.51, "shortest_distance_across_A": 2.77, "contact_potential_eV": -0.26}, "standard_errors": {}, "definitions": {"work_of_separation_J_per_m2": "The energy to part the interface into two relaxed slabs, with the film still strained.", "shortest_distance_across_A": "The shortest distance between an atom of the substrate and one of the film.", "contact_potential_eV": "The film's work function less the substrate's, on the bare faces that join."}, "search": ["the learned potential PET-MAD, with D3's dispersion, relaxed 32 placings, and has a work of separation of 1.61 J/m² for this one", "PdTe ends, before relaxing and in one cell of its face, in Te, Pd₂ at 1.2 Å, Te at 2.4 Å", "PtSb ends, before relaxing and in one cell of its face, in Sb, Pt₂ at 1.2 Å, Sb at 2.4 Å"], "other_endings": [], "bonding": "shortest distance across 2.77 Å (Sb–Pd, the film's atom first); contacts within 1.17 times their covalent radii and 0.7 Å of both atoms' shortest: Sb–Pd 8.4 per nm² at 2.77 Å, Pt–Te 8.4 per nm² at 2.80 Å", "structure": {"cell_A": [[4.17, 0.0, 0.0], [0.0, 5.708, 0.0], [0.0, 0.0, 40.32]], "symbols": "Te Pd Pd Te Te Pd Pd Te Te Pd Pd Te Te Pd Pd Te Sb Pt Pt Sb Sb Pt Pt Sb Sb Pt Pt Sb Sb Pt Pt Sb", "substrate_atoms": 16, "positions_from_the_learned_potential_A": [[0.01, 1.41, 6.6], [2.09, 0.01, 7.8], [2.09, 2.82, 7.8], [0.01, 4.27, 8.82], [2.09, 1.42, 10.19], [0.0, 5.69, 11.32], [4.17, 2.86, 11.32], [2.08, 4.28, 12.52], [0.0, 1.43, 13.72], [2.09, 0.0, 14.92], [2.08, 2.85, 14.94], [0.0, 4.28, 16.11], [2.09, 1.42, 17.34], [4.17, 0.01, 18.56], [0.0, 2.83, 18.56], [2.09, 4.27, 19.73], [2.09, 4.27, 33.72], [4.17, 5.68, 32.53], [4.17, 2.86, 32.53], [2.09, 1.42, 31.55], [0.0, 4.27, 30.24], [2.08, 0.0, 29.12], [2.09, 2.84, 29.12], [0.0, 1.42, 27.97], [2.09, 4.27, 26.76], [0.0, 5.7, 25.61], [0.0, 2.85, 25.62], [2.09, 1.42, 24.45], [0.0, 4.27, 23.26], [2.08, 0.0, 22.13], [2.09, 2.84, 22.13], [0.0, 1.42, 20.93]], "relaxed_positions_A": [[0.01, 1.41, 6.6], [2.09, 0.01, 7.8], [2.09, 2.82, 7.8], [0.01, 4.27, 8.82], [2.09, 1.42, 10.19], [0.0, 5.69, 11.32], [4.17, 2.86, 11.32], [2.08, 4.28, 12.52], [0.0, 1.43, 13.72], [2.09, -0.0, 14.92], [2.08, 2.85, 14.93], [0.0, 4.28, 16.11], [2.09, 1.42, 17.34], [4.17, 0.01, 18.55], [0.0, 2.84, 18.55], [2.09, 4.27, 19.74], [2.09, 4.27, 33.74], [4.17, 5.68, 32.54], [4.17, 2.86, 32.54], [2.08, 1.42, 31.56], [0.0, 4.27, 30.25], [2.08, 0.0, 29.13], [2.09, 2.84, 29.14], [0.0, 1.42, 27.99], [2.09, 4.28, 26.78], [0.0, 5.7, 25.61], [0.0, 2.85, 25.61], [2.09, 1.42, 24.46], [0.0, 4.27, 23.25], [2.09, -0.0, 22.14], [2.09, 2.84, 22.14], [0.0, 1.42, 20.93]], "largest_force_eV_per_A": 0.014}, "run_times": ["structure search with the learned potential PET-MAD and D3 (32 atoms): 96 s on 16 vCPUs (AMD EPYC).", "r²SCAN+rVV10 relaxation of a slab in our DFT code, 3 runs (16 to 32 atoms): 22 to 187 s each on 16 vCPUs (AMD EPYC).", "r²SCAN+rVV10 single point of a slab in our DFT code, 3 runs (16 to 32 atoms): 20 to 61 s each on 16 vCPUs (AMD EPYC)."]}